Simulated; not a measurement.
{"formula": "SrVO3Cl", "space_group": "Pnma", "property": "band gap", "method": {"name": "HSE06, without phonons or spin–orbit coupling, but for the values that name the coupling", "program": "dft", "known_error": "In our tests on 25 oxides of early transition metals to which it gave 2 to 4 eV, HSE06 missed the measured gap, mostly an edge of absorption, by 0.4 eV on average, and was usually too wide."}, "values": {"band_gap_eV": 3.43, "gap_type": "direct", "valence_top_at": "Γ", "conduction_bottom_at": "Γ", "least_direct_gap_eV": 3.43, "band_gap_with_spin_orbit_eV": 3.43}, "structure": {"cell": {"a": 10.11, "b": 5.254, "c": 6.965}, "sites": [["Sr", "4c", 0.1921, 0.25, 0.0967], ["V", "4c", 0.0416, 0.25, 0.5544], ["O", "4c", 0.1409, 0.25, 0.7346], ["O", "8d", 0.0996, 0.5075, 0.4047], ["Cl", "4c", 0.393, 0.25, 0.4321]], "relaxed_in": "r²SCAN", "starting_structure": "a calculated one from the Materials Project"}, "ground_state": {"method": "r²SCAN", "program": "dft", "energy_above_hull_meV_per_atom": 0, "band_gap_eV": 2.32, "magnetic_order": "none"}, "notes_on_the_results": {"notes": ["Spin–orbit coupling doesn't change the gap in r²SCAN on this structure, and so is taken not to change HSE06's."]}, "run_times": {"this_property": ["HSE06 single point (24 atoms, 32 k-points): 30 s on 16 vCPUs (AMD EPYC).", "r²SCAN+SOC single point with band energies (24 atoms, 36 k-points, with a search for the band edges over many further k-points): 26 s on 16 vCPUs (AMD EPYC).", "Together these used 15 vCPU-minutes.", "Of these, the runs added for a study of the band edges with spin–orbit coupling (methods run: r²SCAN+SOC) used 6.9 vCPU-minutes.", "A calculation may also rest on runs that weren't added for it."]}}